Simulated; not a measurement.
{"formula": "UCr4C4", "space_group": "I4/m", "property": "altermagnetism and spin splitting", "method": {"name": "r²SCAN", "program": "dft", "known_error": "Its classing of a given order agreed with a second analysis for all 137 antiferromagnets in our tests, so it is as sure as the calculated order and structure."}, "notes": ["In the calculated order, spins are opposed in all of the Cr–Cr pairs at 2.68 Å and in none at 2.93 Å. The real crystal's pattern can be another.", "The values leave out spin–orbit coupling.", "The remaining notes are on the crystal's structure and ground state.", "A partly filled 5f shell has several states in r²SCAN, and a calculation can end in one that is up to 0.1 eV per atom above the lowest, with another gap and another ranking of the magnetic orders. In our tests, r²SCAN's volumes for metals with moments on uranium ran from 4% too small to 7% too large. In our tests against measurement, r²SCAN bound uranium's carbides too weakly, by 0.05 to 0.3 eV per atom, and most where they have least carbon.", "The moments on uranium are the spins alone, without the orbital moment, which opposes the spin and is usually as large or larger. The real moments on uranium, and their order, may be quite different, and in many such metals they vanish.", "DFT can miss strong correlation in the 5f bands of uranium, so the real states at the Fermi level may be quite different.", "r²SCAN can give a metal moments that are too large, or that the real one lacks, and can choose the wrong order."], "caution": "The crystal's structure or ground state is in some doubt; see the notes after the results.", "structure": {"cell": {"a": 7.907, "c": 3.127}, "sites": [["U", "2a", 0, 0, 0], ["Cr", "8h", 0.1768, 0.3661, 0], ["C", "8h", 0.2607, 0.5973, 0]], "relaxed_in": "r²SCAN", "starting_structure": "a calculated one from the Materials Project"}, "values": {"is_altermagnet": false, "largest_spin_moment_within_a_sphere_μB": 1.46}, "ground_state": {"method": "r²SCAN", "program": "dft", "energy_above_hull_meV_per_atom": 0, "magnetic_order": "antiferromagnetic"}, "notes_on_the_results": {"notes": ["It isn't an altermagnet, since a translation takes one spin's atoms to the other's, which makes the two spins' bands the same at every k-point. None of the orders that were searched is one.", "The remaining notes are on the crystal's structure and ground state.", "In its magnetic order, a distortion shifts atoms by up to 0.02 Å, which is averaged out in the structure that is given.", "Spin–orbit coupling takes the ground state's density of states at the Fermi level from 0.37 to 0.48 per eV per atom."]}}